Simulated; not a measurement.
{"step": "SiCl2CH3* → CH3* + SiCl2*", "face": "CsCl-type RuSi(110)", "about": "Part of a network of reactions for the thermal atomic layer deposition of RuSi on itself. The slab was cut from the crystal at rev-vdW-DF2's lattice (a = 2.931 Å), and is 6.3 Å thick, with its lowest 50% of atoms held and Ru and Si outermost. In rev-vdW-DF2 it had the lowest surface energy of 8 endings of 5 low-index faces that aren't polar, each in its smallest cell, at chemical potentials midway between those of the film's equilibria with its two neighbouring solids. In rev-vdW-DF2's tests of this slab with Cl, CO and an adatom, a finer k-mesh than the energies' moved an energy of adsorption by up to 0.03 eV (1.5%), a wider cell (where the site was the same) by 0.02 eV (1.1%), and more held layers by 0.04 eV (2.2%), where the percentages are of those energies' mean size. The film is taken to be this form of the crystal, though it may grow in another, or be amorphous.", "method": "Plane-wave PAW DFT in our DFT code. rev-vdW-DF2 made the structures and vibrations, from starts that learned potentials proposed, and r²SCAN+rVV10, optB88-vdW and RPBE are single points on those structures. optB88-vdW is close kin to rev-vdW-DF2, so their agreement shows little, and RPBE has no dispersion, so it binds large fragments too weakly. A star marks what is adsorbed. Each fragment is alone in its cell on a clean face, where a film that grows is crowded and rough. Energies are electronic, with no zero-point energy unless they say so. The slab is Ru32Si32, with its lowest 32 atoms held, in a cell of 0.97 nm² by 25 Å, with a dipole correction. Its k-mesh is 2×2 shifted for structures and 3×3 for energies, which are extrapolated from a Gaussian smearing of 0.2 eV. Each energy had a search for lower electronic states. rev-vdW-DF2's also tested for a magnet, and the other methods have spin only where it found one. Wavenumbers are with the slab held still, so by the reduced mass the stretch of a bond to one of its atoms is too low, by up to about half where that atom is much the lighter. Reactants and products are each at their lowest found, and apart, from runs that aren't among those timed here. Atoms count as bonded within 1.22 times the sum of their covalent radii plus 0.1 Å, and hollows of different stacking aren't told apart.", "search": "The learned potential PET-MAD began 18 scans and 40 guesses with the bonds half made, and refined the lowest, which it also tried at 24 other places. Another learned potential climbed from 32 copies of the lowest tops. DFT tried 2 of the lowest paths, and a lower one may exist. Moves between sites and conformers are taken to be faster than the step. One calculator jumped between all these structures, which is the likely cause of any warning on its trajectory's energy.", "known_errors": ["Against 15 barriers of small molecules on Ru, Rh, Ir and NiAl, derived from measurements (three are those of functionals that match molecular beams, one of them RPBE), the mean absolute error was 0.41 eV (46% of the mean size) in rev-vdW-DF2, 0.50 (55%) in r²SCAN+rVV10, 0.35 (39%) in optB88-vdW and 0.16 (18%) in RPBE. On average rev-vdW-DF2 put the 7 from the gas 0.56 eV (77%) too low, the 5 splittings on the surface 0.29 eV (31%) too low and the 3 recombinations 0.28 eV (22%) too high. In rev-vdW-DF2, 29 differences between them of over 0.2 eV (0.87 on average) were 58% off, and 86% had the right sign. So rev-vdW-DF2 missed our pass mark (0.2 eV and 25%, with differences under 50% off and 85% right in sign). RPBE met it. Trends between faces are barely tested. No measured case had a halogen, a precursor or a large ligand, or was on Mo or a silicide.", "A random 162 steps were searched again on PET-MAD alone, about three times as hard and from another seed. In rev-vdW-DF2 its top was over 0.1 eV lower (about 14% of a typical barrier) in 24, and that much higher in 11. Only 10 of the lower ones were converged saddles that lead to the products, and those were at most 0.5 eV lower.", "As a test of the program alone, VASP made r²SCAN+rVV10 single points on the same structures for 1099 steps of smaller fragments without spin. Its barriers differed from our DFT code's by a mean 0.004 eV (0.6% of their mean size), and by at most 0.03."], "outcome": "The top is a saddle that was converged on DFT's forces, with a negative curvature along its mode. DFT relaxations from its two sides gave the structures before and after it. Those could stop at 0.05 eV/Å, so either may be a shelf and no true minimum.", "top_above_the_reactants_eV": {"rev-vdW-DF2": 1.13, "r²SCAN+rVV10": 1.22, "optB88-vdW": 1.2, "RPBE": 1.21, "range": "0.09 eV, 8% of their mean size (0.09 eV without RPBE)"}, "reaction_energy_eV": {"rev-vdW-DF2": 0.8, "r²SCAN+rVV10": 0.93, "optB88-vdW": 0.85, "RPBE": 0.78, "range": "0.15 eV, 18% of their mean size (0.13 eV without RPBE)", "signs": "agree"}, "rates": {"about": "By transition-state theory, at kT/h over the highest in free energy of the top and the two sides, with no tunnelling, diffusion or count of equivalent paths. Where two fragments meet, a constant is per site, and is to be multiplied by both coverages. The adsorbate's atoms vibrate harmonically on a rigid slab, with imaginary modes and those under 50 cm⁻¹ raised to that, which understates the entropy of what is loosely bound.", "°C": [200, 300, 400], "forward": {"rev-vdW-DF2_zero_point_change_to_the_top_eV": -0.02, "rev-vdW-DF2_prefactor_over_the_top_at_300_°C_per_s": "1.6e+12", "log10_rate_constant_per_s": {"rev-vdW-DF2": [0.4, 2.5, 3.9], "r²SCAN+rVV10": [-0.5, 1.7, 3.3], "optB88-vdW": [-0.4, 1.8, 3.4], "RPBE": [-0.5, 1.8, 3.3], "range": [0.9, 0.8, 0.6], "range_without_RPBE": [0.9, 0.8, 0.6]}}, "backward": {"rev-vdW-DF2_zero_point_change_to_the_top_eV": 0.01, "rev-vdW-DF2_prefactor_over_the_top_at_300_°C_per_s": "2.1e+11", "log10_rate_constant_per_s": {"rev-vdW-DF2": [7.8, 8.4, 8.8], "r²SCAN+rVV10": [8.2, 8.7, 9.1], "optB88-vdW": [7.5, 8.1, 8.6], "RPBE": [6.7, 7.4, 8.0], "range": [1.5, 1.3, 1.1], "range_without_RPBE": [0.7, 0.6, 0.5]}}}, "in_rev-vdW-DF2": {"apart": {"SiCl2CH3*": "Si to 1 Ru; Cl to 1 Ru", "CH3*": "C to 1 Ru", "SiCl2*": "Si to 2 Ru and 2 Si"}, "along_the_path": {"before": {"eV_against_the_top_on_the_structures_mesh": -1.12, "parting_C1–Si5_Å": 1.87, "bonded": "Si to 1 Ru; Cl to 1 Ru"}, "top": {"eV_against_the_top_on_the_structures_mesh": 0.0, "parting_C1–Si5_Å": 2.4, "bonded": "C to 1 Ru; Si to 2 Ru and 1 Si"}, "after": {"eV_against_the_top_on_the_structures_mesh": -0.09, "parting_C1–Si5_Å": 2.89, "bonded": "C to 1 Ru; Si to 2 Ru and 2 Si"}}, "at_the_top": {"bonds_to_the_slab_Å": {"C1–Ru(s)": [2.3], "Si5–Ru(s)": [2.38, 2.46], "Si5–Si(s)": [2.91]}, "own_bonds_Å": {"C1–H2": 1.09, "C1–H3": 1.1, "C1–H4": 1.1, "C1–Si5": 2.4, "Si5–Cl6": 2.1, "Si5–Cl7": 2.1}, "bader_charge_e": -0.0, "bader_charges_e": {"C1": -0.33, "H2": 0.03, "H3": 0.01, "H4": 0.04, "Si5": 1.7, "Cl6": -0.73, "Cl7": -0.73}, "work_function_eV": {"clean": 5.14, "with_it": 5.33}, "d_band_centre_of_the_bonded_atoms_when_clean_eV": -1.33, "largest_move_of_a_slab_atom_Å": 0.28, "wavenumbers_cm-1": "109i 42 79 105 133 138 177 208 254 281 365 477 495 685 765 1193 1381 1407 2880 2966 3056", "structure_Å": "C1 0.00 0.00 2.31; H2 0.86 -0.59 2.65; H3 0.32 1.04 2.15; H4 -0.74 0.08 3.13; Si5 -1.55 -1.79 1.93; Cl6 -0.44 -2.96 3.27; Cl7 -3.05 -1.03 3.18; Ru(s) -0.55 -0.45 0.13; Si(s) -3.16 -0.42 -0.07; Ru(s) -2.24 -2.83 -0.09"}}, "run_times": ["a search for a fragment's poses with the learned potential PET-MAD (71 atoms): 135 s on 16 vCPUs (AMD EPYC).", "a search for a step's saddles with the learned potential PET-MAD (71 atoms): 702 s on 16 vCPUs (AMD EPYC).", "rev-vdW-DF2 search for a saddle and its ends in our DFT code, with the learned potential PET-MAD choosing the steps, 2 runs (71 atoms): 408 to 464 s each on 16 vCPUs (AMD EPYC).", "rev-vdW-DF2 relaxation of a slab in our DFT code (64 atoms): 22 s on 16 vCPUs (AMD EPYC).", "rev-vdW-DF2 single point on a slab in our DFT code, with a search for lower electronic states, 3 runs (64 to 71 atoms): 13 to 278 s each on 16 vCPUs (AMD EPYC).", "r²SCAN+rVV10 single point on a slab in our DFT code, with a search for lower electronic states, 2 runs (64 to 71 atoms): 79 to 157 s each on 16 vCPUs (AMD EPYC).", "optB88-vdW single point on a slab in our DFT code, with a search for lower electronic states, 2 runs (64 to 71 atoms): 22 to 52 s each on 16 vCPUs (AMD EPYC).", "RPBE single point on a slab in our DFT code, with a search for lower electronic states, 2 runs (64 to 71 atoms): 19 to 48 s each on 16 vCPUs (AMD EPYC).", "searches for saddles and their ends with a learned potential, and not DFT (71 atoms): 28 s on one shared H100.", "rev-vdW-DF2 force constants of an adsorbate by finite differences in our DFT code, 2 runs (71 atoms): 329 to 402 s each on 16 vCPUs (AMD EPYC)."]}